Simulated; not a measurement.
{"material": "amorphous Hf₀.₉Al₀.₁O₁.₁₉N₀.₅₁ on GaP", "family": "amorphous insulators on silicon, germanium and other cubic channels", "design": {"channel": "GaP", "host": "Hf", "guest": "Al", "share": 0.1, "nitrogen": 0.3}, "what": "one periodic stack of amorphous Hf₀.₉Al₀.₁O₁.₁₉N₀.₅₁ and GaP(001), with two interfaces", "formula": "Al5Ga48Hf42N27O63P40", "method": "A stack is periodic, with two abrupt interfaces on GaP(001), and has no native oxide, interlayer, hydrogen or fixed charge. Both of the channel's faces end in Ga. The insulator has just enough extra anions to take the electrons of the faces' cut bonds. The insulator was melted and quenched between the faces by the learned potential PET-MAD, with every mass set to 25 u, under restraints that keep the channel whole, its back bonds free of anions, the anions apart and the film unpolarised. Then r²SCAN relaxed it for up to about eight steps at one k-point, with the channel's inner planes held, and lined up the two sides by the potentials at their atoms. The insulator's edges are medians over 6 cells of the glass alone, which PET-MAD quenched and r²SCAN relaxed. They are from PBE0 with 1/ε∞ of exact exchange, in one snapshot of PET-MAD's zero-point and 300 K vibrations. The channel's edges are HSE06's at r²SCAN's lattice, with the valence edge raised as spin–orbit coupling raises r²SCAN's. The code is our DFT code, but for the channel's lattice and spin–orbit shift and the glass's ε∞, which are VASP's.", "check_against_measurements": {"summary": "This method failed its check, against internal photoemission from one group on 12 channels and photoemission from seven groups on silicon. Between channels, a change in the insulator's conduction edge over the channel's valence edge was 0.68 eV off (root mean square), where 0.5 was allowed and predicting no change gives 0.70. A change of insulator was 0.69 eV off for electrons, against 0.64, and 0.87 for holes, against 0.92. Without silica, both were about twice as far off as predicting no change. Against internal photoemission, the conduction edges of insulators other than silica lay 0.5 eV too low on silicon, on average, and 0.5 eV too high on germanium. Barriers for holes were 0.7 eV too high on average, and Al₂O₃'s and HfO₂'s on silicon 0.9 to 2.3 eV too high. Nine of the alloy channels weren't compared, SiGe among them. The channel's gap, which the barrier for electrons subtracts, is unchecked, as are the density, the permittivity and the bonds.", "properties": {}}, "caveats": ["The potential feels no long-range field, and it sets where the ions near the interface end up, and so the interface's dipole. Melting eight pairs again in r²SCAN moved their mean barriers by up to 0.7 eV, and the standard errors leave that out.", "A stack has a gap if r²SCAN gives it over 0.3 eV at its one k-point. The others are averaged in, and the mean is unsound if they are the majority.", "By our own rule, a cell is partly crystallised if its cations' strongest Bragg peak is over half a perfect crystal's. Glassy ones have 0.15 to 0.4 of it, and some lie between.", "The hybrid's gaps of these glasses can miss those of real films by about 2 eV either way. Silica's is 9.9 eV against a measured 8.9 (Afanas'ev and Stesmans, 2000)."], "this_stack": {"electron_barrier_ev": 0.759, "hole_barrier_ev": 1.383, "r2scan_gap_at_one_k_point_ev": 2.09}, "mean_of_all_stacks": {"electron_barrier_ev": 0.729, "hole_barrier_ev": 1.415, "percent_with_a_gap": 100.0}, "partly_crystallised": false, "strongest_bragg_peak_of_the_cations": 0.26, "mean_atom_of_the_channel_faces": {"bonds_to_insulator_anions": 1.938, "bonds_to_insulator_cations": 0.062, "bonds_along_the_face": 0.0, "share_with_under_four_bonds": 0.062}, "largest_force_left_ev_angstrom": 0.088, "quench_ps": 13.8, "structure_from_learned_potential": {"lattice_angstrom": [[10.9, 0.0, 0.0], [0.0, 10.9, 0.0], [0.0, 0.0, 31.089]], "sites_fractional": [["Ga", 0.0157, 0.0448, 0.4524], ["Ga", 0.2499, 0.2355, 0.4345], ["Ga", 0.0177, 0.509, 0.4378], ["Ga", 0.2868, 0.7763, 0.441], ["Ga", 0.5068, 0.0164, 0.4294], ["Ga", 0.776, 0.2805, 0.4457], ["Ga", 0.5296, 0.5179, 0.4397], ["Ga", 0.7149, 0.7589, 0.4445], ["P", 0.1347, 0.3792, 0.3941], ["P", 0.3745, 0.1288, 0.3884], ["P", 0.1255, 0.8865, 0.4056], ["P", 0.3795, 0.6239, 0.3969], ["P", 0.6382, 0.3803, 0.3965], ["P", 0.8798, 0.1328, 0.4005], ["P", 0.6295, 0.8807, 0.3902], ["P", 0.8751, 0.6419, 0.4024], ["Ga", 0.0035, 0.2532, 0.352], ["Ga", 0.245, 0.9966, 0.3511], ["Ga", 0.0021, 0.7592, 0.3555], ["Ga", 0.2552, 0.5037, 0.3505], ["Ga", 0.5066, 0.2582, 0.3503], ["Ga", 0.7594, 0.0067, 0.3511], ["Ga", 0.5012, 0.7498, 0.3502], ["Ga", 0.7584, 0.5099, 0.3525], ["P", 0.125, 0.125, 0.3068], ["P", 0.375, 0.375, 0.3068], ["P", 0.125, 0.625, 0.3068], ["P", 0.375, 0.875, 0.3068], ["P", 0.625, 0.125, 0.3068], ["P", 0.875, 0.375, 0.3068], ["P", 0.625, 0.625, 0.3068], ["P", 0.875, 0.875, 0.3068], ["Ga", 0.0, 0.0, 0.263], ["Ga", 0.25, 0.25, 0.263], ["Ga", 0.0, 0.5, 0.263], ["Ga", 0.25, 0.75, 0.263], ["Ga", 0.5, 0.0, 0.263], ["Ga", 0.75, 0.25, 0.263], ["Ga", 0.5, 0.5, 0.263], ["Ga", 0.75, 0.75, 0.263], ["P", 0.125, 0.375, 0.2191], ["P", 0.375, 0.125, 0.2191], ["P", 0.125, 0.875, 0.2191], ["P", 0.375, 0.625, 0.2191], ["P", 0.625, 0.375, 0.2191], ["P", 0.875, 0.125, 0.2191], ["P", 0.625, 0.875, 0.2191], ["P", 0.875, 0.625, 0.2191], ["Ga", 0.0, 0.25, 0.1753], ["Ga", 0.25, 0.0, 0.1753], ["Ga", 0.0, 0.75, 0.1753], ["Ga", 0.25, 0.5, 0.1753], ["Ga", 0.5, 0.25, 0.1753], ["Ga", 0.75, 0.0, 0.1753], ["Ga", 0.5, 0.75, 0.1753], ["Ga", 0.75, 0.5, 0.1753], ["P", 0.125, 0.125, 0.1315], ["P", 0.375, 0.375, 0.1315], ["P", 0.125, 0.625, 0.1315], ["P", 0.375, 0.875, 0.1315], ["P", 0.625, 0.125, 0.1315], ["P", 0.875, 0.375, 0.1315], ["P", 0.625, 0.625, 0.1315], ["P", 0.875, 0.875, 0.1315], ["Ga", 0.0011, 0.0014, 0.0869], ["Ga", 0.2456, 0.2499, 0.0858], ["Ga", 0.0016, 0.4991, 0.0843], ["Ga", 0.2487, 0.7494, 0.0862], ["Ga", 0.5028, 0.998, 0.0891], ["Ga", 0.751, 0.2463, 0.0902], ["Ga", 0.4997, 0.5041, 0.0881], ["Ga", 0.7515, 0.7452, 0.0875], ["P", 0.1258, 0.3743, 0.0375], ["P", 0.3743, 0.112, 0.0447], ["P", 0.1267, 0.8783, 0.0433], ["P", 0.379, 0.626, 0.041], ["P", 0.6318, 0.3739, 0.0475], ["P", 0.8643, 0.1227, 0.0441], ["P", 0.6242, 0.8711, 0.0461], ["P", 0.8718, 0.6256, 0.0403], ["Ga", 0.9738, 0.2538, 0.9989], ["Ga", 0.2655, 0.9788, 0.9951], ["Ga", 0.9907, 0.7656, 0.9987], ["Ga", 0.2813, 0.487, 0.9934], ["Ga", 0.4734, 0.274, 0.0147], ["Ga", 0.7592, 0.9735, 0.0002], ["Ga", 0.4875, 0.7766, 0.9984], ["Ga", 0.7649, 0.4778, 0.9985], ["N", 0.3482, 0.4639, 0.5455], ["Hf", 0.9971, 0.0137, 0.9264], ["O", 0.3933, 0.8039, 0.7844], ["O", 0.9225, 0.0155, 0.5036], ["O", 0.894, 0.1534, 0.7251], ["N", 0.7104, 0.4646, 0.6957], ["N", 0.1451, 0.8761, 0.808], ["Hf", 0.0672, 0.8049, 0.7373], ["N", 0.3982, 0.6442, 0.6886], ["Hf", 0.4296, 0.7103, 0.6216], ["O", 0.9007, 0.6639, 0.7335], ["O", 0.5913, 0.7017, 0.9543], ["O", 0.5017, 0.5268, 0.6184], ["N", 0.5906, 0.1148, 0.4689], ["N", 0.6193, 0.6534, 0.7902], ["Hf", 0.2575, 0.2419, 0.9353], ["O", 0.9249, 0.4858, 0.856], ["O", 0.3452, 0.2529, 0.4849], ["N", 0.4352, 0.9572, 0.7163], ["O", 0.644, 0.16, 0.7331], ["Hf", 0.8568, 0.578, 0.6792], ["N", 0.3711, 0.5814, 0.8347], ["O", 0.9114, 0.8991, 0.7617], ["Al", 0.0984, 0.4577, 0.7659], ["O", 0.8638, 0.1002, 0.5936], ["O", 0.5418, 0.4234, 0.4908], ["Hf", 0.492, 0.95, 0.9128], ["N", 0.8839, 0.8829, 0.9699], ["O", 0.6445, 0.9636, 0.9507], ["O", 0.8677, 0.3553, 0.5929], ["O", 0.2493, 0.6835, 0.5949], ["O", 0.5173, 0.695, 0.5608], ["N", 0.0627, 0.002, 0.6331], ["O", 0.1153, 0.6846, 0.969], ["O", 0.0048, 0.814, 0.5712], ["Hf", 0.4997, 0.7196, 0.8375], ["O", 0.0661, 0.5502, 0.5703], ["Hf", 0.209, 0.2218, 0.5323], ["Al", 0.7256, 0.8348, 0.669], ["N", 0.44, 0.3131, 0.6683], ["Hf", 0.23, 0.6992, 0.8123], ["O", 0.4584, 0.937, 0.5451], ["O", 0.1697, 0.0551, 0.5493], ["O", 0.7743, 0.237, 0.6607], ["Hf", 0.8745, 0.3909, 0.5257], ["Hf", 0.5225, 0.2444, 0.5113], ["O", 0.1692, 0.0938, 0.9644], ["O", 0.506, 0.279, 0.8204], ["Hf", 0.2225, 0.5902, 0.5317], ["O", 0.3296, 0.1757, 0.7355], ["Hf", 0.6867, 0.193, 0.8313], ["N", 0.3719, 0.345, 0.9749], ["Hf", 0.2376, 0.4601, 0.8672], ["N", 0.1365, 0.6426, 0.8697], ["Hf", 0.2403, 0.2765, 0.6723], ["N", 0.76, 0.2512, 0.5088], ["Hf", 0.9331, 0.1155, 0.6587], ["O", 0.5748, 0.0961, 0.6371], ["O", 0.2132, 0.2802, 0.5992], ["N", 0.3776, 0.8723, 0.9638], ["Hf", 0.7718, 0.016, 0.7383], ["O", 0.3377, 0.5732, 0.9374], ["O", 0.7821, 0.052, 0.8059], ["N", 0.0516, 0.0618, 0.8634], ["O", 0.8267, 0.727, 0.6468], ["O", 0.0513, 0.2634, 0.6593], ["O", 0.5928, 0.6549, 0.4706], ["Al", 0.4217, 0.1808, 0.8575], ["O", 0.6256, 0.1036, 0.5579], ["Hf", 0.0102, 0.9917, 0.5683], ["Hf", 0.5301, 0.5447, 0.9292], ["O", 0.3279, 0.0887, 0.82], ["O", 0.66, 0.4505, 0.9537], ["O", 0.25, 0.4525, 0.642], ["Hf", 0.5671, 0.4675, 0.804], ["Hf", 0.4871, 0.1353, 0.6924], ["O", 0.349, 0.0839, 0.9023], ["Hf", 0.496, 0.8055, 0.5067], ["O", 0.8049, 0.976, 0.6743], ["N", 0.02, 0.5351, 0.6544], ["Hf", 0.3052, 0.9905, 0.762], ["N", 0.9401, 0.1809, 0.9442], ["Hf", 0.9442, 0.3419, 0.9128], ["O", 0.0519, 0.3216, 0.5406], ["Hf", 0.781, 0.7332, 0.774], ["Hf", 0.724, 0.2265, 0.5995], ["Hf", 0.5774, 0.5214, 0.5462], ["O", 0.6039, 0.8316, 0.8784], ["O", 0.4155, 0.8886, 0.4546], ["O", 0.6817, 0.8675, 0.4932], ["Hf", 0.4441, 0.0409, 0.5954], ["O", 0.3215, 0.1045, 0.6517], ["O", 0.3196, 0.7206, 0.4983], ["Hf", 0.7287, 0.0519, 0.5071], ["O", 0.8983, 0.7491, 0.8271], ["Al", 0.8693, 0.3874, 0.8165], ["O", 0.9442, 0.4015, 0.7654], ["O", 0.5658, 0.1033, 0.8714], ["O", 0.3955, 0.1974, 0.5626], ["Al", 0.9614, 0.641, 0.8673], ["N", 0.1352, 0.7577, 0.6752], ["O", 0.8349, 0.2702, 0.8593], ["O", 0.1437, 0.8921, 0.9152], ["Hf", 0.3255, 0.3361, 0.7693], ["O", 0.5748, 0.7903, 0.6562], ["N", 0.7198, 0.3541, 0.7914], ["Hf", 0.2152, 0.9776, 0.8599], ["O", 0.3596, 0.8328, 0.8735], ["N", 0.4682, 0.4434, 0.7513], ["N", 0.2049, 0.4003, 0.7234], ["Hf", 0.7755, 0.3085, 0.7261], ["Hf", 0.2127, 0.5792, 0.6914], ["O", 0.5846, 0.5597, 0.87], ["O", 0.8652, 0.6736, 0.9111], ["O", 0.8586, 0.9316, 0.8856], ["Hf", 0.758, 0.8118, 0.9214], ["Hf", 0.4992, 0.7863, 0.7244], ["O", 0.9005, 0.404, 0.9732], ["Hf", 0.0542, 0.3923, 0.6074], ["O", 0.1172, 0.5598, 0.4811], ["N", 0.187, 0.3918, 0.8112], ["N", 0.1597, 0.9653, 0.7247], ["Hf", 0.2275, 0.7291, 0.9236], ["O", 0.5814, 0.3432, 0.5733], ["O", 0.7536, 0.5251, 0.5391], ["N", 0.1289, 0.3638, 0.9153], ["O", 0.3631, 0.8878, 0.6234], ["Hf", 0.5177, 0.4754, 0.6877], ["Hf", 0.3881, 0.3736, 0.5988], ["O", 0.1323, 0.1592, 0.47], ["O", 0.3553, 0.3135, 0.8834], ["N", 0.1455, 0.6318, 0.758], ["Hf", 0.2133, 0.9402, 0.6621], ["Hf", 0.0673, 0.695, 0.6135], ["O", 0.8992, 0.4041, 0.4612], ["Hf", 0.9452, 0.9464, 0.8279], ["N", 0.6854, 0.8409, 0.7307]]}, "structure_after_r2scan": {"lattice_angstrom": [[10.9, 0.0, 0.0], [0.0, 10.9, 0.0], [0.0, 0.0, 31.089]], "sites_fractional": [["Ga", 0.0118, 0.039, 0.4506], ["Ga", 0.2459, 0.2326, 0.4336], ["Ga", 0.0144, 0.5051, 0.4381], ["Ga", 0.2837, 0.7717, 0.4403], ["Ga", 0.5032, 0.0112, 0.4287], ["Ga", 0.7723, 0.2764, 0.4446], ["Ga", 0.5266, 0.5136, 0.4395], ["Ga", 0.7123, 0.7548, 0.4439], ["P", 0.1319, 0.3776, 0.3937], ["P", 0.3727, 0.1272, 0.3877], ["P", 0.1241, 0.8835, 0.4047], ["P", 0.3774, 0.6205, 0.3963], ["P", 0.6363, 0.3784, 0.3958], ["P", 0.8777, 0.1315, 0.3991], ["P", 0.6286, 0.8781, 0.3895], ["P", 0.8735, 0.6396, 0.4024], ["Ga", 0.0019, 0.2517, 0.3517], ["Ga", 0.2436, 0.9948, 0.351], ["Ga", 0.0006, 0.7571, 0.3553], ["Ga", 0.2531, 0.5017, 0.3502], ["Ga", 0.5058, 0.2569, 0.3502], ["Ga", 0.7581, 0.0056, 0.3509], ["Ga", 0.4994, 0.7477, 0.3503], ["Ga", 0.7576, 0.5083, 0.3527], ["P", 0.125, 0.125, 0.3068], ["P", 0.375, 0.375, 0.3068], ["P", 0.125, 0.625, 0.3068], ["P", 0.375, 0.875, 0.3068], ["P", 0.625, 0.125, 0.3068], ["P", 0.875, 0.375, 0.3068], ["P", 0.625, 0.625, 0.3068], ["P", 0.875, 0.875, 0.3068], ["Ga", 0.0, 0.0, 0.263], ["Ga", 0.25, 0.25, 0.263], ["Ga", 0.0, 0.5, 0.263], ["Ga", 0.25, 0.75, 0.263], ["Ga", 0.5, 0.0, 0.263], ["Ga", 0.75, 0.25, 0.263], ["Ga", 0.5, 0.5, 0.263], ["Ga", 0.75, 0.75, 0.263], ["P", 0.125, 0.375, 0.2191], ["P", 0.375, 0.125, 0.2191], ["P", 0.125, 0.875, 0.2191], ["P", 0.375, 0.625, 0.2191], ["P", 0.625, 0.375, 0.2191], ["P", 0.875, 0.125, 0.2191], ["P", 0.625, 0.875, 0.2191], ["P", 0.875, 0.625, 0.2191], ["Ga", 0.0, 0.25, 0.1753], ["Ga", 0.25, 0.0, 0.1753], ["Ga", 0.0, 0.75, 0.1753], ["Ga", 0.25, 0.5, 0.1753], ["Ga", 0.5, 0.25, 0.1753], ["Ga", 0.75, 0.0, 0.1753], ["Ga", 0.5, 0.75, 0.1753], ["Ga", 0.75, 0.5, 0.1753], ["P", 0.125, 0.125, 0.1315], ["P", 0.375, 0.375, 0.1315], ["P", 0.125, 0.625, 0.1315], ["P", 0.375, 0.875, 0.1315], ["P", 0.625, 0.125, 0.1315], ["P", 0.875, 0.375, 0.1315], ["P", 0.625, 0.625, 0.1315], ["P", 0.875, 0.875, 0.1315], ["Ga", 0.0001, 0.0019, 0.0865], ["Ga", 0.2445, 0.2505, 0.0849], ["Ga", 0.9993, 0.4996, 0.0839], ["Ga", 0.2486, 0.7487, 0.086], ["Ga", 0.5025, 0.9973, 0.0887], ["Ga", 0.7496, 0.2468, 0.0897], ["Ga", 0.4988, 0.5042, 0.0877], ["Ga", 0.7503, 0.7457, 0.0868], ["P", 0.1216, 0.3747, 0.0364], ["P", 0.3706, 0.1072, 0.0441], ["P", 0.1234, 0.8755, 0.0428], ["P", 0.3778, 0.6246, 0.0397], ["P", 0.6268, 0.3719, 0.0466], ["P", 0.8616, 0.1217, 0.0429], ["P", 0.6218, 0.8702, 0.0445], ["P", 0.8671, 0.6235, 0.0388], ["Ga", 0.9691, 0.2533, 0.9974], ["Ga", 0.2616, 0.9734, 0.9937], ["Ga", 0.9867, 0.7639, 0.9974], ["Ga", 0.2795, 0.4832, 0.9923], ["Ga", 0.4687, 0.2697, 0.0132], ["Ga", 0.7559, 0.9737, 0.9981], ["Ga", 0.4846, 0.7738, 0.9964], ["Ga", 0.7551, 0.4748, 0.9966], ["N", 0.3509, 0.4624, 0.5454], ["Hf", 0.9945, 0.0103, 0.9245], ["O", 0.3901, 0.7974, 0.7825], ["O", 0.9167, 0.008, 0.5007], ["O", 0.8933, 0.1443, 0.7226], ["N", 0.7062, 0.4552, 0.6944], ["N", 0.1479, 0.8714, 0.8047], ["Hf", 0.0655, 0.7989, 0.7363], ["N", 0.3936, 0.6368, 0.687], ["Hf", 0.4259, 0.7018, 0.6208], ["O", 0.8972, 0.6546, 0.732], ["O", 0.5867, 0.7041, 0.9503], ["O", 0.5001, 0.5184, 0.6175], ["N", 0.5877, 0.1116, 0.4672], ["N", 0.6098, 0.6533, 0.7835], ["Hf", 0.2496, 0.2359, 0.9343], ["O", 0.9232, 0.4813, 0.8542], ["O", 0.3405, 0.2474, 0.4838], ["N", 0.4408, 0.951, 0.7168], ["O", 0.6427, 0.1554, 0.7311], ["Hf", 0.8512, 0.5709, 0.6774], ["N", 0.3738, 0.5823, 0.8374], ["O", 0.9093, 0.893, 0.7598], ["Al", 0.0973, 0.4509, 0.7658], ["O", 0.8592, 0.0896, 0.5911], ["O", 0.5392, 0.4176, 0.4898], ["Hf", 0.4895, 0.9467, 0.9105], ["N", 0.8808, 0.8822, 0.9679], ["O", 0.6408, 0.9635, 0.9484], ["O", 0.8639, 0.3444, 0.591], ["O", 0.2428, 0.6776, 0.5948], ["O", 0.5125, 0.6888, 0.5595], ["N", 0.0585, 0.9907, 0.6298], ["O", 0.1114, 0.6856, 0.967], ["O", 0.0, 0.8015, 0.567], ["Hf", 0.4984, 0.7205, 0.8344], ["O", 0.0636, 0.5415, 0.5694], ["Hf", 0.2029, 0.2111, 0.5308], ["Al", 0.7239, 0.8279, 0.6672], ["N", 0.4366, 0.3053, 0.6663], ["Hf", 0.2276, 0.6928, 0.8111], ["O", 0.4544, 0.9336, 0.5425], ["O", 0.1611, 0.044, 0.5457], ["O", 0.7736, 0.2296, 0.6589], ["Hf", 0.8699, 0.385, 0.5249], ["Hf", 0.5178, 0.2386, 0.5102], ["O", 0.1635, 0.0848, 0.9622], ["O", 0.4984, 0.2791, 0.8191], ["Hf", 0.2212, 0.5856, 0.5319], ["O", 0.3261, 0.1684, 0.7326], ["Hf", 0.6825, 0.1894, 0.8295], ["N", 0.3582, 0.3346, 0.9753], ["Hf", 0.2355, 0.4579, 0.868], ["N", 0.1348, 0.6401, 0.8684], ["Hf", 0.2353, 0.2664, 0.6728], ["N", 0.755, 0.2457, 0.5072], ["Hf", 0.9297, 0.1061, 0.6562], ["O", 0.5728, 0.0896, 0.6357], ["O", 0.2091, 0.2721, 0.5965], ["N", 0.3721, 0.8666, 0.9615], ["Hf", 0.7697, 0.0099, 0.7363], ["O", 0.3361, 0.5685, 0.9356], ["O", 0.7782, 0.0487, 0.8039], ["N", 0.0488, 0.0574, 0.8607], ["O", 0.8278, 0.7216, 0.6447], ["O", 0.0494, 0.2531, 0.6573], ["O", 0.5903, 0.6515, 0.4683], ["Al", 0.4164, 0.1789, 0.8565], ["O", 0.6202, 0.0959, 0.5565], ["Hf", 0.0036, 0.9791, 0.5658], ["Hf", 0.5275, 0.5491, 0.9236], ["O", 0.3233, 0.0904, 0.8174], ["O", 0.6444, 0.4506, 0.9524], ["O", 0.2419, 0.441, 0.6415], ["Hf", 0.5654, 0.465, 0.8017], ["Hf", 0.4858, 0.1272, 0.6911], ["O", 0.3446, 0.0799, 0.9002], ["Hf", 0.4922, 0.7994, 0.5058], ["O", 0.8024, 0.9692, 0.672], ["N", 0.0127, 0.5261, 0.6527], ["Hf", 0.3036, 0.9839, 0.76], ["N", 0.9398, 0.1784, 0.9425], ["Hf", 0.9399, 0.3404, 0.9115], ["O", 0.0479, 0.3136, 0.5387], ["Hf", 0.7796, 0.7272, 0.7721], ["Hf", 0.7198, 0.2174, 0.5982], ["Hf", 0.5711, 0.5134, 0.547], ["O", 0.6027, 0.831, 0.8754], ["O", 0.4125, 0.8821, 0.4529], ["O", 0.677, 0.8639, 0.4915], ["Hf", 0.4419, 0.0347, 0.5938], ["O", 0.3194, 0.0948, 0.6498], ["O", 0.3157, 0.7157, 0.4973], ["Hf", 0.7245, 0.0473, 0.5061], ["O", 0.8987, 0.7441, 0.8249], ["Al", 0.8656, 0.3817, 0.8155], ["O", 0.943, 0.3929, 0.7648], ["O", 0.5603, 0.1009, 0.869], ["O", 0.3898, 0.1892, 0.5607], ["Al", 0.9596, 0.6372, 0.8659], ["N", 0.13, 0.7485, 0.6739], ["O", 0.8296, 0.2653, 0.8582], ["O", 0.1406, 0.8885, 0.9122], ["Hf", 0.3241, 0.3251, 0.7696], ["O", 0.5742, 0.7784, 0.655], ["N", 0.7163, 0.3491, 0.7898], ["Hf", 0.2139, 0.9744, 0.8575], ["O", 0.3587, 0.8329, 0.8709], ["N", 0.4606, 0.4371, 0.7502], ["N", 0.2011, 0.3898, 0.723], ["Hf", 0.7758, 0.3013, 0.7246], ["Hf", 0.2091, 0.5709, 0.6904], ["O", 0.5952, 0.5586, 0.8653], ["O", 0.8622, 0.6712, 0.9093], ["O", 0.8551, 0.9275, 0.8832], ["Hf", 0.7561, 0.8096, 0.9197], ["Hf", 0.5014, 0.776, 0.7241], ["O", 0.8901, 0.401, 0.971], ["Hf", 0.0509, 0.3828, 0.6059], ["O", 0.1172, 0.5543, 0.4805], ["N", 0.1901, 0.3927, 0.8109], ["N", 0.1609, 0.9578, 0.7212], ["Hf", 0.2268, 0.7293, 0.9233], ["O", 0.5764, 0.3331, 0.5723], ["O", 0.7476, 0.5167, 0.5387], ["N", 0.1243, 0.3611, 0.9141], ["O", 0.3638, 0.8796, 0.6213], ["Hf", 0.5135, 0.4664, 0.6867], ["Hf", 0.3819, 0.364, 0.598], ["O", 0.1271, 0.1544, 0.4674], ["O", 0.3511, 0.3097, 0.8834], ["N", 0.1431, 0.6246, 0.7565], ["Hf", 0.2092, 0.9291, 0.659], ["Hf", 0.057, 0.6872, 0.6125], ["O", 0.8945, 0.4001, 0.46], ["Hf", 0.9398, 0.9441, 0.8261], ["N", 0.6872, 0.8346, 0.728]]}, "definitions": "The barrier for holes is the channel's valence edge less the insulator's, and that for electrons is the insulator's conduction edge less the channel's. By our own rule, the glass's valence edge passes over one filled level for every 20 anions, which in oxides usually puts it 0.2 to 0.7 eV under the highest, and with nitrogen can put it further. Its conduction edge passes over up to as many empty levels that are spread over fewer than ten atoms.", "run_times": ["r²SCAN and HSE06 on the channel's crystal in our DFT code (8 atoms): 15 s on 16 vCPUs (AMD EPYC).", "melt, quench and vibrations of the glass with PET-MAD, 6 runs (105 atoms): 884 to 3,028 s each on 4 vCPUs (AMD EPYC, Intel Xeon).", "r²SCAN relaxation of the glass in our DFT code, 6 runs (105 atoms): 165 to 512 s each on 16 vCPUs (AMD EPYC, Intel Xeon).", "levels of the glass in our DFT code, once with HSE06 and twice with dielectric-dependent PBE0, 6 runs (105 atoms): 536 to 952 s each on 16 vCPUs (AMD EPYC, Intel Xeon).", "melt and quench of the insulator on the channel with PET-MAD, 10 runs (225 atoms): 927 to 1,206 s each on 16 vCPUs (AMD EPYC).", "r²SCAN relaxation of the stack in our DFT code, 10 runs (225 atoms): 258 to 734 s each on 16 vCPUs (AMD EPYC, Intel Xeon)."]}